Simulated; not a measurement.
{"material": "ZnO with Sr on 50% of the cation sites, stress-free", "series": ["ZnO with 24 X on cation sites, in a cell of 48 formula units, stress-free: the element X changes", "ZnO with n Sr on cation sites, in a cell of 48 formula units, stress-free: the number n changes"], "method": "Plane-wave PAW DFT in our DFT code, with static nuclei, in a neutral periodic cell of 48 formula units, Zn24Sr24O48. Structures were searched with the learned potential PET-MAD, which also proposed the steps, and relaxed on r²SCAN+rVV10's forces at the k-point (¼, ¼, ¼). Values in r²SCAN, PBEsol and LDA are each relaxed again in that functional, on its own lattice, and HSE06's are single points on the r²SCAN+rVV10 structures. Energies, gaps and charges are taken on four k-points that include Γ, after a search for lower electronic states, which also tries spin in the main method, and in the others if the gap is narrow. A gap is between the last filled and the first empty level there, a defect's included. The smooth cutoff is centred at 570 eV. The cell's size and c/a are free, and it keeps its hexagonal or cubic shape. The cations are in one fixed quasi-random arrangement. Coordinations are Hoppe's effective ones, with their weighted bond lengths. Rock salt and zinc blende have a quasi-random arrangement of their own. Two cells' levels are lined up by the mean electrostatic potential at their O atoms. There is no vibrational, surface or interface energy.", "known_errors": ["The checks against measurements give mean differences, for r²SCAN+rVV10 unless another method is named. Our marks were set beforehand. A value's is in brackets, and changes between compositions or stresses have to be within 50% of their size, with 80% going the right way.", "The lattice constant a, against AlScN and GaScN films: 0.8% off on 13 values (mark 1%); the changes are 31% off; 9 of 9 go the right way. This met our marks.", "The ratio c/a, against AlScN, AlBN, GaScN and ZnMgO films: 0.9% off on 20 values (mark 1.5%); the changes are 33% off; 12 of 12 go the right way. This met our marks.", "The HSE06 gap, against AlScN, AlBN, AlYN and ZnMgO films: 12% off on 13 values (mark 10%); the changes are 39% off; 7 of 8 go the right way. This missed our marks.", "The dopant's share past which rock salt is lower than wurtzite, against where it first appears in films: 33% off on 4 values (mark 25%). This missed our marks. It's 49% against 35 to 40% in AlScN, 37% against 58% in ZnMgO, and 19% against 30% in AlCrN.", "Other dopants weren't checked, nor the effects of vacancies or strain.", "VASP's r²SCAN+rVV10 differs by 1% on 7 energies (of 339 meV per formula unit on average).", "In undoped crystals, on 33 energies (of 350 meV per formula unit on average), the differences from the RPA are 3% for r²SCAN+rVV10, 5% for r²SCAN, 9% for PBEsol, 6% for LDA and 4% for HSE06.", "A doped cell's stress-free phases are searched twice, the second time harder. So a lower form may remain.", "Another quasi-random arrangement of the dopants changed 36 energies between phases by 5% on average, and 27 meV per formula unit at most."], "phases": {"wurtzite": {"search": "PET-MAD relaxed 27 starts, of which 0 kept this phase, and r²SCAN+rVV10 refined 2.", "not_found": "In r²SCAN+rVV10 it stayed polar, but distorted past our own limit of 0.40 Å rms. It ended with a mean buckling of 0.4 Å, 5 columns flat, and its atoms 0.49 Å rms sideways from their sites."}, "rock salt": {"search": "PET-MAD relaxed 27 starts, of which 0 kept this phase, and r²SCAN+rVV10 refined 2.", "not_found": "In r²SCAN+rVV10 it distorted past our own limit of 0.40 Å rms. It ended 0.56 Å rms from that lattice's sites."}, "zinc blende": {"search": "PET-MAD relaxed 27 starts, of which 0 kept this phase, and r²SCAN+rVV10 refined 2.", "not_found": "In r²SCAN+rVV10 it distorted past our own limit of 0.40 Å rms. It ended 0.69 Å rms from that lattice's sites."}}, "r²SCAN+rVV10_structure_of_the_wurtzite_start's_end": {"cell_A": [[11.127, 0.0, 0.0], [0.0, 12.848, 0.0], [0.0, 0.0, 10.408]], "fractional_positions": {"Zn": "0.9985 0.0036 0.9794; 0.1593 0.2418 0.9912; 0.0020 0.0324 0.4995; 0.0762 0.2748 0.5233; 0.9817 0.1714 0.7657; 0.1281 0.4052 0.7700; 0.9999 0.6525 0.2704; 0.9801 0.4829 0.5280; 0.9932 0.6699 0.7353; 0.3384 0.2472 0.2630; 0.5046 0.4101 0.2611; 0.5364 0.2651 0.5075; 0.5234 0.9017 0.2570; 0.4983 0.9833 0.7346; 0.8320 0.2412 0.9894; 0.6724 0.0206 0.5052; 0.8223 0.2410 0.5122; 0.6786 0.1734 0.7455; 0.8265 0.3927 0.7462; 0.6649 0.5010 0.9877; 0.8332 0.9133 0.2860; 0.7022 0.4871 0.5055; 0.8407 0.6922 0.4776; 0.7085 0.6457 0.7572", "Sr": "0.9924 0.1430 0.2212; 0.1160 0.4061 0.2185; 0.9460 0.5104 0.9599; 0.1685 0.7627 0.9742; 0.1658 0.9224 0.2263; 0.1481 0.7535 0.4778; 0.1748 0.9461 0.7271; 0.3528 0.0438 0.0033; 0.5375 0.2826 0.9668; 0.3576 0.0411 0.4491; 0.3255 0.2276 0.7062; 0.5219 0.4586 0.7027; 0.3204 0.4570 0.9836; 0.5133 0.7327 0.9523; 0.3384 0.6443 0.2331; 0.3144 0.4481 0.4767; 0.5274 0.7403 0.5030; 0.3121 0.6369 0.7254; 0.6853 0.9817 0.9585; 0.6513 0.1342 0.2371; 0.7973 0.4032 0.2506; 0.8732 0.7810 0.0443; 0.6875 0.6596 0.2215; 0.8437 0.9087 0.6839", "O": "0.9636 0.9633 0.1677; 0.1851 0.2245 0.1873; 0.9731 0.1775 0.4458; 0.1106 0.4027 0.4459; 0.9998 0.0376 0.6871; 0.1106 0.2629 0.7011; 0.9978 0.1642 0.9607; 0.1154 0.3909 0.9673; 0.9466 0.5282 0.1893; 0.1444 0.7348 0.2237; 0.9976 0.6235 0.4620; 0.1505 0.9526 0.4593; 0.9890 0.4919 0.7200; 0.1447 0.7554 0.7106; 0.9966 0.6807 0.9196; 0.1670 0.9548 0.9723; 0.3797 0.9888 0.2219; 0.4982 0.2632 0.1978; 0.3636 0.2373 0.4539; 0.5466 0.4143 0.4534; 0.3527 0.0410 0.6845; 0.5436 0.2657 0.7029; 0.3255 0.2269 0.9366; 0.5165 0.4593 0.9198; 0.3293 0.4508 0.2359; 0.5064 0.7535 0.2225; 0.3317 0.6477 0.4821; 0.5403 0.9312 0.4538; 0.2940 0.4469 0.7225; 0.5329 0.6735 0.7252; 0.3255 0.6449 0.9746; 0.4873 0.9160 0.8986; 0.6832 0.9445 0.1866; 0.8202 0.2349 0.1762; 0.6705 0.1730 0.4617; 0.8385 0.3934 0.4769; 0.6624 0.0211 0.6998; 0.8332 0.2445 0.7049; 0.6900 0.1591 0.9389; 0.7849 0.3856 0.9392; 0.6251 0.4890 0.1739; 0.8652 0.7592 0.2947; 0.6882 0.6260 0.4425; 0.8373 0.9726 0.4571; 0.7249 0.5031 0.6923; 0.8394 0.7212 0.6644; 0.7183 0.6486 0.9613; 0.8753 0.9195 0.9050"}}, "run_times": ["one phase's search with PET-MAD, and its r²SCAN+rVV10 relaxations in our DFT code, 6 runs (96 atoms): 458 to 1,124 s each on 8 vCPUs (AMD EPYC, Intel Xeon).", "r²SCAN+rVV10 single points in our DFT code, with a search for lower electronic states and Bader charges (96 atoms): 649 s on 8 vCPUs (Intel Xeon)."]}